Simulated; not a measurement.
{"formula": "Y6InSi2Te3", "space_group": "C2/m", "property": "Bader charges", "method": {"name": "r²SCAN+rVV10, with Bader's analysis of the density", "program": "our DFT code", "known_error": "In our tests on over 100 crystals, our DFT code's and VASP's mean charges of an element differed by 0.01 e in the median, and by about 0.3 e at most, in perchlorates, where our DFT code's match a calculation with all the electrons."}, "notes": ["Sites are numbered by element in the order of the structure's list, and are given only where an element's atoms differ by 0.05 e or more.", "A Bader charge is not an oxidation state: in a salt it's usually smaller, and in an alloy it also counts how the atoms share the space.", "Our own script averages the atoms' charges, and gives any maximum of the density on a bond between two like atoms of a non-metal or metalloid to those atoms.", "Electrons between the atoms, as in an electride, count as an atom's unless the density has a maximum there.", "The values leave out spin–orbit coupling."], "values": {"mean_charges_e": {"Y": 1.69, "In": -1.67, "Si": -2.12, "Te": -1.41}, "charges_of_unlike_sites_e": {"Y1": 1.7, "Y2": 1.72, "Y3": 1.64}, "mean_basin_volumes_Å3": {"Y": 17.0, "In": 39.5, "Si": 36.0, "Te": 40.7}}, "structure": {"cell": {"a": 18.87, "b": 4.21, "c": 8.745, "beta": 105.09}, "sites": [["Y", "4i", 0.1675, 0, 0.1057], ["Y", "4i", 0.1748, 0, 0.5647], ["Y", "4i", 0.4914, 0, 0.7454], ["In", "2a", 0, 0, 0], ["Si", "4i", 0.3331, 0, 0.6667], ["Te", "2c", 0, 0, 0.5], ["Te", "4i", 0.3352, 0, 0.1691]], "relaxed_in": "r²SCAN+rVV10", "starting_structure": "a calculated one from the Alexandria database"}, "ground_state": {"method": "r²SCAN+rVV10", "program": "our DFT code", "energy_above_hull_meV_per_atom": 85, "magnetic_order": "none"}, "run_times": {"this_property": ["Our DFT code, r²SCAN+rVV10 single point with Bader charges (12 atoms, 288 k-points): 19 s on 16 vCPUs (Intel Xeon)."]}}